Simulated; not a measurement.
{"property": "core-level binding energies and their shifts (XPS)", "surface": "GaN(10-10), with one OH on each top Ga and one H on each top N", "species": "Hf(NMe2)4 (tetrakis(dimethylamido)hafnium), after a reaction on the surface. It is split into C6H18HfN3 (bonded to the surface's O) and C2H7N (with H from the slab, with no bond to the surface). Within the adsorbate 1 Hf–N bond opened. Within the slab 1 O–H bond opened.", "structure_from": "r²SCAN+rVV10 in our DFT code relaxed it, after a search with a learned potential. That search was for the whole adsorbate and met this product on the way, so other products may lie lower, and the barrier to it wasn't calculated. In that functional it lies at -2.37 eV from the clean slab and the free adsorbate.", "series": ["Core levels of the products of the adsorption of Hf(NMe2)4 on GaN(10-10), changing how the surface is ended"], "slab": "The slab was cut from the bulk crystal, with 4 bilayers and the same ending on its back. That and the lowest 2 bilayers are held. The best arrangements from annealing with the learned potential PET-MAD-S were at most 0.01 eV lower in DFT. Here its cell has 48 Ga, 52 N, 12 O, 48 H, Hf and 8 C in all, on 0.99 nm², which makes 1.01 of the added species per nm².", "definition": "A binding energy is the energy that takes one electron out of that atom's core shell, with the other electrons relaxed and the nuclei held, as in the main line of an X-ray photoelectron spectrum (XPS). It counts from the clean face's vacuum level, with the substrate's own lines held where they are on the clean face, as spectra are aligned in practice. A measured spectrum counts from the sample's Fermi level, and so lies several eV lower, so it's the distances between the lines here, the substrate's included, that compare with one. A shift is this line less the other, so that a positive one is a higher binding energy. Its initial-state part is the change in the depth of the shell's Kohn–Sham level without a hole, and its final-state part is the rest, which is negative where the hole is better screened. Satellites, multiplets and vibrations are left out.", "method": "Plane-wave PAW DFT in VASP 6.6.1, in r²SCAN, HSE06 and PBEsol, all on that one structure, with a cutoff of 450 eV, real-space projectors, Gaussian smearing of 0.05 eV, the Γ point, and the Coulomb kernel cut off across the vacuum. The PAW files are Ga_d, N_GW, O, H, Hf_sv_GW and C. Each energy is the difference of two self-consistent total energies, with and without the hole (ΔSCF). The hole is spherical and has no spin, and the rest of the core is frozen. The runs have no spin. The electron leaves the slab. Our own classical correction turns the thin slab, with a hole in every cell, into a thick solid with one hole. It treats the hole as a charge in a layered dielectric (after Komsa and Pasquarello, Phys. Rev. Lett. 110, 095505, 2013), whose permittivity is the slab's own answer to a field in r²SCAN. With a hole the bands' fillings are held, with few or no empty bands, so VASP's warnings of too few bands and of their order are expected. The energy is minimised until a step gains under 3 meV, or for at most 16 steps (twice, if those still gain over 30), in PBEsol from the ground state's orbitals, and then in each other functional from the last one's. That aims at the state which grows out of the ground state, though where the hole pulls an empty level down, electrons can drift into it. Charges are Bader's, from critic2, and count the hole's own. They're only a rough guide to a shift, since a hole makes its atom's basin swell, and the border between two atoms of one element moves easily. So a species' gain of Bader electrons overstates what the hole draws from the slab, most of all where its atom is bonded to the surface. A bond here is a distance within about 0.4 Å of the sum of two covalent radii.", "scale": "The calculation gives only differences, so each functional is made to match one measured line of each element, which no shift depends on: Hf 4f7/2 at 14.2 eV from the Fermi level in hafnium (as given by the X-Ray Data Booklet), with HSE06 made to match r²SCAN on HfCl4 gas instead; N 1s at 405.52 eV in NH3 gas (as given by Jana and Herbert, 2023); C 1s at 290.84 eV in CH4 gas (as given by Wang and Chong, 2025); O 1s at 539.9 eV in H2O gas (as given by Ozaki et al., 2016); Ga 2p3/2 at 1116.4 eV from the Fermi level in gallium (as given by the X-Ray Data Booklet), with HSE06 made to match r²SCAN on GaMe3 gas instead. ", "known_errors": "Our lab check was on OH, water and small molecules on oxides, half of them on TiO₂. r²SCAN missed 14 measured shifts between two lines of one element in one sample by 0.30 eV on average, or 11% of their mean size (HSE06 by 0.31 eV and PBEsol by 0.29 eV), and by 1.1 at most, and had the right sign in 14 of the 14 of 0.2 eV or more. It missed 4 distances between lines of unlike elements by 0.34 eV on average, or 0.16% (HSE06 by 0.26 eV and PBEsol by 0.53 eV), and by 0.5 at most. That met our own marks. It had no case like this one, with such a species on this sort of substrate, so these values' errors may be larger. A transition metal's own line in a compound is less sure: r²SCAN missed 6 measured shifts of Ti, Cr, Fe and Co between gases by 0.45 eV on average, or 18% (HSE06 by 0.30 eV). The scale of Hf and Ga is set in a metallic crystal, and carries over to other materials less well. On such scales r²SCAN's binding energies of gases were off from measurements by -0.1 to +0.1 eV for Sn, -1.2 to -0.3 eV for Ti, -1.1 to -0.3 eV for Cr, +0.3 to +0.4 eV for Fe and +0.2 to +0.9 eV for Co (at most 0.3%), and no other element was tested. A distance between such a line and another element's has that error too, and shifts between like compounds should be surer. On the molecules by which we chose the PAW files, r²SCAN's shifts differed on average from those of all-electron PySCF, whose whole core relaxes, by 0.04 eV for Hf (2%; 3 molecules; 0.25 eV in the final-state part alone), 0.04 eV for N (1%; 8 molecules; 0.02 eV in the final-state part alone), 0.05 eV for C (1%; 10 molecules; 0.03 eV in the final-state part alone), 0.03 eV for O (2%; 8 molecules; 0.05 eV in the final-state part alone) and 0.04 eV for Ga (2%; 4 molecules; 0.29 eV in the final-state part alone). In tests on a few insulators and semiconductors, a line moved by 0.03 eV on average and 0.16 at most with the holes twice as far apart, at the same coverage (21 holes, in PBEsol); by 0.03 eV on average and 0.10 at most with a thicker slab (9 holes, in PBEsol); by 0.01 eV on average and 0.08 at most with a finer k-mesh (15 holes, in PBEsol); by 0.03 eV on average and 0.13 at most with a cutoff of 600 eV and exact projectors (9 holes, in r²SCAN). Between our thin slabs of one compound, the distance of the substrate's own lines from each other varies by up to about 0.4 eV (0.7 in SrTiO₃). No shift of a surface species from a free molecule was checked against measurements, and such a one also has the error of the face's vacuum level. The lines are for this coverage, and include the field of the species in the other cells. In three PBEsol tests outside metals, a quarter of the coverage moved a line by 0.14 to 0.37 eV, or 14 to 27% of the species' change to the vacuum level. A line also depends on its structure: bonds 0.02 Å shorter moved one molecule's Hf 4f by 0.22 eV.", "substrate": {"about": "Its own lines are of a hole on one atom near the clean slab's middle, which is only 6 Å under its outermost atoms, moved by their initial-state shifts to the mean of that element's atoms there.", "binding_energy_eV": {"Ga 2p3/2": {"r²SCAN": 1122.12, "HSE06": 1122.23, "PBEsol": 1121.91}, "N 1s": {"r²SCAN": 402.17, "HSE06": 402.32, "PBEsol": 402.33}}, "electronic_permittivity_in_the_slab's_middle_in_r²SCAN": 5.3, "change_of_the_vacuum_level_from_the_clean_face's_in_r²SCAN_eV": -0.04}, "lines": [{"line": "Hf 4f7/2", "atom": "Hf1", "which_is": "Hf in C8H25HfN4, bonded to 4 N, and to 2 O of the surface", "atoms_like_it_with_itself": 1, "bond_lengths_ang": {"N": [2.06, 2.11, 2.13, 2.6], "surface O": [2.02, 2.39]}, "height_over_the_clean_face's_outermost_heavy_atom_ang": 1.6, "binding_energy_eV": {"r²SCAN": 19.75, "HSE06": 19.77, "PBEsol": 19.39}, "shifts": [{"from": "free Hf(NMe2)4's Hf bonded to 4 N", "eV": {"r²SCAN": -0.45, "HSE06": -0.42, "PBEsol": -0.53}, "initial-state_part_in_r²SCAN_eV": 0.48, "final-state_part_in_r²SCAN_eV": -0.93}], "in_r²SCAN": {"bader_charge_without_and_with_the_hole_e": [2.48, 2.51], "species'_gain_of_bader_electrons_with_the_hole": 0.26, "correction_for_the_hole's_images_already_included_eV": 4.14}}, {"line": "N 1s", "atom": "N2", "which_is": "N in C8H25HfN4, bonded to 2 C and Hf", "atoms_like_it_with_itself": 3, "bond_lengths_ang": {"C": [1.45, 1.46], "Hf": [2.13]}, "height_over_the_clean_face's_outermost_heavy_atom_ang": 1.5, "binding_energy_eV": {"r²SCAN": 401.57, "HSE06": 401.64, "PBEsol": 401.71}, "shifts": [{"from": "the substrate's own line", "eV": {"r²SCAN": -0.6, "HSE06": -0.69, "PBEsol": -0.62}, "initial-state_part_in_r²SCAN_eV": -1.68, "final-state_part_in_r²SCAN_eV": 1.08}, {"from": "free Hf(NMe2)4's N bonded to 2 C and Hf", "eV": {"r²SCAN": -1.39, "HSE06": -1.37, "PBEsol": -1.42}, "initial-state_part_in_r²SCAN_eV": -0.31, "final-state_part_in_r²SCAN_eV": -1.08}], "in_r²SCAN": {"bader_charge_without_and_with_the_hole_e": [-1.27, -1.19], "species'_gain_of_bader_electrons_with_the_hole": 0.13, "range_of_the_like_atoms'_initial-state_shifts_from_this_one_eV": [-0.01, 0.09], "correction_for_the_hole's_images_already_included_eV": 4.1}}, {"line": "C 1s", "atom": "C3", "which_is": "C in C8H25HfN4, bonded to 3 H and N", "atoms_like_it_with_itself": 8, "bond_lengths_ang": {"H": [1.09, 1.1, 1.1], "N": [1.45]}, "height_over_the_clean_face's_outermost_heavy_atom_ang": 4.1, "binding_energy_eV": {"r²SCAN": 289.93, "HSE06": 289.98, "PBEsol": 289.9}, "shifts": [{"from": "free Hf(NMe2)4's C bonded to 3 H and N (the mean of 8 such atoms, at 290.92 eV in r²SCAN, which lie from 290.85 to 290.98)", "eV": {"r²SCAN": -0.98, "HSE06": -0.96, "PBEsol": -0.99}, "initial-state_part_in_r²SCAN_eV": -0.03, "final-state_part_in_r²SCAN_eV": -0.95}], "in_r²SCAN": {"bader_charge_without_and_with_the_hole_e": [0.38, -0.74], "species'_gain_of_bader_electrons_with_the_hole": 0.13, "range_of_the_like_atoms'_initial-state_shifts_from_this_one_eV": [-0.36, 0.52], "correction_for_the_hole's_images_already_included_eV": 4.42}}, {"line": "N 1s", "atom": "N4", "which_is": "N in C8H25HfN4, bonded to H, 2 C and Hf", "atoms_like_it_with_itself": 1, "bond_lengths_ang": {"H": [1.02], "C": [1.47, 1.48], "Hf": [2.6]}, "height_over_the_clean_face's_outermost_heavy_atom_ang": 1.7, "binding_energy_eV": {"r²SCAN": 404.46, "HSE06": 404.56, "PBEsol": 404.44}, "shifts": [{"from": "the substrate's own line", "eV": {"r²SCAN": 2.29, "HSE06": 2.24, "PBEsol": 2.12}, "initial-state_part_in_r²SCAN_eV": 0.52, "final-state_part_in_r²SCAN_eV": 1.77}, {"from": "free Hf(NMe2)4's N bonded to 2 C and Hf", "eV": {"r²SCAN": 1.5, "HSE06": 1.56, "PBEsol": 1.32}, "initial-state_part_in_r²SCAN_eV": 1.89, "final-state_part_in_r²SCAN_eV": -0.39}], "in_r²SCAN": {"bader_charge_without_and_with_the_hole_e": [-1.18, -1.18], "species'_gain_of_bader_electrons_with_the_hole": 0.09, "correction_for_the_hole's_images_already_included_eV": 4.11}}, {"line": "O 1s", "atom": "O5", "which_is": "surface O bonded to Ga, and to Hf of the species", "atoms_like_it_with_itself": 1, "bond_lengths_ang": {"Ga": [1.79], "species Hf": [2.02]}, "hydrogen_bonds": ["accepted from N, 2.05 Å from the H"], "height_over_the_clean_face's_outermost_heavy_atom_ang": -0.1, "binding_energy_eV": {"r²SCAN": 534.14, "HSE06": 534.13, "PBEsol": 534.27}, "in_r²SCAN": {"bader_charge_without_and_with_the_hole_e": [-1.28, -0.77], "correction_for_the_hole's_images_already_included_eV": 3.92}}, {"line": "O 1s", "atom": "O6", "which_is": "surface O bonded to H and Ga, and to Hf of the species", "atoms_like_it_with_itself": 1, "bond_lengths_ang": {"H": [0.97], "Ga": [1.85], "species Hf": [2.39]}, "hydrogen_bonds": ["donated to O, 2.29 Å from the H"], "height_over_the_clean_face's_outermost_heavy_atom_ang": 0.0, "binding_energy_eV": {"r²SCAN": 536.59, "HSE06": 536.62, "PBEsol": 536.53}, "in_r²SCAN": {"bader_charge_without_and_with_the_hole_e": [-1.33, -0.84], "correction_for_the_hole's_images_already_included_eV": 3.91}}], "agreement_of_the_functionals": {"shifts_whose_sign_they_agree_on": 6, "shifts_whose_sign_they_disagree_on": 0, "their_mean_span": "0.11 eV, or 10% of the shifts' mean size"}, "clean_face's_top_atoms'_binding_energies_in_r²SCAN_eV": ["O bonded to H and Ga, 0.0 Å deep: 536.26", "N bonded to H and 3 Ga, 1.7 Å deep: 403.08", "N bonded to 4 Ga, 2.6 Å deep: 402.27"], "structure": {"about": "In Å, with z along the outward normal. The atoms with lines are numbered, and the rest of the species and the slab's nearest atoms follow.", "cell_ang": [[10.845, 0.0, 0.0], [-4.937, 9.095, 0.0], [0.0, 0.0, 29.0]], "atoms": ["Hf1 0.00 0.00 0.00", "N2 -1.62 1.37 -0.08", "C3 1.55 0.99 2.50", "N4 1.94 -1.73 0.10", "O5 -0.70 -0.87 -1.68", "O6 1.61 0.75 -1.59", "H 1.97 -2.16 -0.82", "N 1.19 1.32 1.13", "C 1.69 2.63 0.81", "H 2.64 1.07 2.66", "H 1.07 1.67 3.23", "H 1.25 -0.03 2.75", "H 1.35 3.40 1.53", "H 1.34 2.96 -0.18", "H 2.79 2.68 0.80", "C 1.75 -2.83 1.05", "C 3.26 -1.12 0.33", "H 1.54 -2.42 2.04", "H 0.90 -3.44 0.74", "H 2.64 -3.47 1.10", "H 3.48 -0.34 -0.41", "H 4.06 -1.87 0.30", "H 3.27 -0.65 1.31", "C -1.53 -2.54 1.02", "N -0.96 -1.25 1.33", "C -1.37 -0.80 2.64", "H -1.25 -2.86 0.01", "H -2.63 -2.52 1.08", "H -1.21 -3.33 1.73", "H -1.06 0.22 2.82", "H -2.47 -0.83 2.75", "H -0.96 -1.43 3.45", "C -1.72 2.52 0.81", "C -2.94 0.77 -0.21", "H -1.85 2.22 1.87", "H -0.84 3.15 0.75", "H -2.60 3.13 0.56", "H -2.92 -0.07 -0.91", "H -3.32 0.38 0.75", "H -3.69 1.50 -0.57", "H 2.33 1.22 -1.14", "Ga -1.26 -0.21 -3.26", "Ga 1.46 1.33 -3.34", "H -8.66 -4.98 -1.20", "H 0.03 -2.62 -2.45", "H -3.42 -2.08 -1.00", "H 2.85 -1.16 -2.42", "H -2.31 1.81 -2.35", "H -5.90 -3.49 -1.21", "H -5.81 2.57 -1.06", "O -9.52 -5.23 -1.56", "H 0.35 3.35 -2.41", "H -5.23 0.34 -2.39", "O -6.70 -3.86 -1.60", "O -4.01 -2.50 -1.63", "N 3.02 -1.51 -3.37", "N 0.23 -3.02 -3.39", "O -6.45 2.11 -1.61", "N 0.39 0.04 -4.28", "N -2.21 1.50 -3.33", "N 0.55 3.04 -3.37", "N -2.42 -1.48 -4.21", "Ga -4.11 -1.72 -3.28", "H -2.77 -4.20 -2.41"]}, "run_times": ["the ground state of a slab in VASP, in PBEsol and then r²SCAN and then HSE06, with its answer to a field (169 atoms): 3,672 s on 16 vCPUs (Intel Xeon).", "a core hole of a slab in VASP, in PBEsol and then r²SCAN and then HSE06, 6 runs (169 atoms): 1,920 to 3,120 s each on 16 vCPUs (AMD EPYC, Intel Xeon)."]}